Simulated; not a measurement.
{"material": "amorphous Nb₂₁Bi₆Te₇₃ oxide", "family": "optical oxide films and glasses", "design": {"base": "Te", "second": "Bi", "second_percent": 6, "third": "Nb", "third_percent": 21, "fourth": null, "fourth_percent": 0}, "nominal_atomic_percent": {"Bi": 1.95, "Nb": 6.83, "O": 67.48, "Te": 23.74}, "method": "One cell of this glass, which learned potentials quenched from the melt and DFT then relaxed. One cell's values scatter about the glass's. Springs kept the hot anions from pairing. So fast a quench leaves more disorder than a real glass has, and the composition may really crystallise or unmix. VASP then calculated the cells in r²SCAN+rVV10 at one k-point, without spin. A cell counts as relaxed if no force is over 0.15 eV/Å. A learned potential proposes how the ions follow a strain or a field, and directions in which it slides are pinned. That can leave one cell's modulus a fifth too high. The moduli are Voigt's averages, an upper bound. Neighbours are counted within 1.32 times the cation's usual distance to its three nearest anions, and their means are over the cations. The mean bond length averages each kind of bond's median. The formation energy is from the elements' crystals and molecules, whose runs had their own cutoff and k-meshes, with no correction. The electrons' responses are plain r²SCAN's. The spectrum is of independent electrons on a finer mesh, with the empty bands raised by HSE06's shift. Tauc's line is fitted where α is 30,000 to 200,000 per cm, and no gap is given where it ends well below the cells' lowest transitions. The index is at 633 nm, from ε∞ in a finite field, with that spectrum's dispersion.", "check_against_measurements": {"summary": "Against measurements on dense films and bulk glasses of oxides and oxynitrides, this method's mean error, and its root-mean-square error in a change, were: density 1% low and 5% (45 cases); Young's modulus 18% low and 21% (29 cases); index 1% high and 3% (34 cases); dielectric constant κ 3% low and 37% (76 cases); Tauc gap 13% low and 23% (31 cases, and 1 with no value). Over amorphous materials of all sorts, they were 1% high and 2% for 50 bond lengths, and 1% high and 13% for 53 coordination numbers. No formation energy or thermal conductivity was compared.", "properties": {"density": {"bar": "met", "least_change_taken_as_resolved": "12%"}, "Young's modulus": {"bar": "missed, with an error in a change of 21% (23% among films), against a bar of 11% and 64% for predicting no change", "least_change_taken_as_resolved": "26%"}, "refractive index": {"bar": "missed, with an error in a change of 4.1% among films, against a bar of 3.5% and 19% for predicting no change", "least_change_taken_as_resolved": "7%"}, "dielectric constant κ": {"bar": "missed, with an error in a change of 37% (45% among films), against a bar of 15% and 90% for predicting no change", "least_change_taken_as_resolved": "57%"}, "Tauc gap": {"bar": "missed, with an error in a change of 23%, against a bar of 9% and 39% for predicting no change", "least_change_taken_as_resolved": "26%"}, "mean bond length": {"bar": "missed, with an error in a change of 2.7% among films, against a bar of 2% and 22% for predicting no change", "least_change_taken_as_resolved": "4%"}, "mean coordination number": {"bar": "missed, with an error in a change of 13% (15% among films), against a bar of 10% and 69% for predicting no change", "least_change_taken_as_resolved": "17%"}}}, "atoms_in_the_cell": {"Bi": 3, "Nb": 7, "O": 68, "Te": 23}, "density_g_per_cm3": 5.646, "youngs_modulus_gpa": 57.464, "mean_coordination": 4.424, "mean_bond_length_angstrom": 1.995, "formation_energy_ev_per_atom": -1.571, "bulk_modulus_gpa": 36.049, "shear_modulus_gpa": 23.278, "failures": [], "structure_from_the_learned_potential": {"cubic_cell_side_angstrom": 11.44, "positions_angstrom": {"Bi": [[3.079, 4.67, 3.421], [0.652, 4.411, 7.417], [4.917, 9.098, 7.89]], "Nb": [[10.416, 7.036, 10.13], [4.496, 7.604, 1.506], [1.225, 7.572, 1.704], [5.721, 0.729, 10.048], [5.975, 9.432, 4.359], [0.896, 8.05, 6.388], [9.234, 1.121, 8.93]], "O": [[1.477, 3.395, 5.583], [9.842, 4.59, 1.836], [4.216, 10.178, 4.485], [2.489, 7.817, 7.514], [0.808, 10.74, 10.153], [9.402, 6.984, 8.461], [0.508, 6.797, 9.058], [5.857, 10.559, 9.201], [1.128, 6.053, 2.612], [5.463, 8.256, 2.967], [8.212, 9.39, 1.287], [5.515, 7.981, 5.72], [11.046, 2.593, 0.218], [7.759, 6.323, 6.527], [4.629, 9.211, 0.331], [0.378, 9.637, 7.475], [7.121, 4.524, 10.907], [2.652, 5.216, 7.966], [4.957, 1.562, 8.45], [8.576, 11.187, 7.789], [6.772, 1.891, 2.12], [10.329, 5.186, 10.68], [6.492, 11.349, 0.334], [6.652, 10.714, 3.12], [8.631, 7.146, 11.143], [0.018, 7.701, 0.241], [9.995, 9.077, 9.991], [4.169, 3.415, 6.589], [3.208, 9.277, 9.424], [9.629, 3.002, 9.422], [1.907, 1.652, 0.706], [11.083, 0.854, 8.213], [2.86, 8.549, 2.609], [3.856, 0.239, 10.79], [7.482, 1.383, 9.673], [6.207, 7.272, 0.571], [6.382, 5.895, 4.032], [3.493, 3.63, 1.181], [6.962, 8.303, 8.331], [10.998, 0.019, 3.812], [2.019, 8.519, 5.063], [4.706, 5.28, 10.757], [8.711, 0.357, 5.156], [2.946, 11.032, 2.071], [8.84, 5.382, 4.181], [6.711, 10.24, 5.97], [7.834, 8.29, 4.234], [1.731, 3.741, 10.077], [3.727, 6.083, 4.886], [4.901, 3.41, 3.768], [2.708, 7.286, 0.567], [7.071, 3.804, 5.854], [10.049, 4.161, 6.097], [1.376, 0.436, 6.117], [8.668, 2.167, 7.197], [2.45, 2.07, 3.377], [0.426, 9.135, 2.712], [9.738, 2.587, 3.739], [9.911, 7.413, 2.889], [10.703, 8.634, 5.269], [2.347, 2.188, 7.81], [6.334, 1.416, 4.802], [0.503, 6.245, 6.274], [5.898, 4.384, 8.379], [4.671, 7.002, 8.693], [9.604, 0.249, 10.668], [5.234, 2.49, 10.991], [4.367, 5.867, 2.101]], "Te": [[2.673, 6.766, 9.104], [1.367, 3.504, 0.402], [2.789, 2.022, 5.886], [10.105, 9.215, 3.589], [3.447, 1.493, 1.891], [9.46, 3.594, 11.304], [10.771, 10.299, 11.203], [2.409, 10.074, 3.748], [4.016, 3.268, 8.499], [6.729, 3.022, 3.903], [8.434, 4.167, 7.093], [5.427, 6.05, 5.688], [10.442, 1.24, 5.062], [8.387, 7.974, 7.168], [10.412, 4.439, 3.614], [6.251, 5.753, 9.623], [7.632, 0.189, 1.773], [1.221, 11.273, 8.009], [7.258, 0.619, 6.491], [5.457, 3.996, 0.636], [7.967, 6.751, 3.08], [7.423, 8.591, 11.214], [3.028, 10.031, 11.149]]}}, "structure_relaxed_by_dft": {"cubic_cell_side_angstrom": 11.595, "positions_angstrom": {"Bi": [[3.192, 4.734, 3.409], [0.623, 4.623, 7.598], [5.058, 9.238, 8.008]], "Nb": [[10.543, 7.06, 10.338], [4.586, 7.738, 1.51], [1.294, 7.666, 1.694], [5.859, 0.749, 10.217], [6.065, 9.526, 4.403], [0.917, 8.239, 6.406], [9.356, 1.105, 9.02]], "O": [[1.463, 3.502, 5.789], [9.914, 4.57, 1.96], [4.289, 10.301, 4.481], [2.427, 8.01, 7.66], [0.8, 10.751, 10.205], [9.399, 6.986, 8.721], [0.426, 6.741, 9.271], [5.962, 10.765, 9.309], [1.238, 6.13, 2.582], [5.536, 8.361, 3.006], [8.288, 9.53, 1.303], [5.568, 8.1, 5.779], [11.166, 2.65, 0.21], [7.822, 6.431, 6.672], [4.721, 9.412, 0.417], [0.37, 9.836, 7.455], [7.272, 4.555, 10.947], [2.686, 5.363, 8.057], [5.087, 1.642, 8.63], [8.674, 11.371, 7.855], [6.841, 1.865, 2.217], [10.381, 5.196, 10.889], [6.585, 11.552, 0.366], [6.74, 10.823, 3.159], [8.753, 7.241, 11.41], [0.041, 7.715, 0.271], [10.161, 9.099, 10.132], [4.225, 3.418, 6.717], [3.415, 9.421, 9.596], [9.738, 3.004, 9.581], [1.977, 1.714, 0.586], [11.219, 0.827, 8.336], [2.906, 8.709, 2.613], [3.989, 0.255, 10.95], [7.632, 1.369, 9.834], [6.277, 7.399, 0.559], [6.47, 5.996, 4.133], [3.626, 3.717, 1.171], [7.067, 8.435, 8.451], [11.078, 0.07, 3.862], [2.092, 8.652, 5.103], [4.826, 5.327, 10.888], [8.78, 0.413, 5.207], [2.939, 11.245, 2.095], [8.957, 5.479, 4.298], [6.77, 10.421, 6.008], [7.901, 8.382, 4.289], [1.647, 3.784, 10.16], [3.837, 6.138, 4.929], [5.006, 3.458, 3.769], [2.802, 7.467, 0.556], [7.206, 3.83, 5.923], [10.168, 4.259, 6.264], [1.401, 0.504, 6.244], [8.795, 2.195, 7.296], [2.436, 2.228, 3.265], [0.415, 9.195, 2.721], [9.861, 2.647, 3.897], [9.998, 7.48, 2.981], [10.89, 8.75, 5.269], [2.455, 2.158, 7.945], [6.388, 1.446, 4.882], [0.461, 6.441, 6.425], [5.926, 4.433, 8.491], [4.701, 7.118, 8.766], [9.76, 0.146, 10.705], [5.367, 2.54, 11.154], [4.43, 5.995, 2.105]], "Te": [[2.765, 6.907, 9.161], [1.315, 3.526, 0.325], [2.747, 2.128, 6.029], [10.274, 9.278, 3.589], [3.444, 1.545, 1.862], [9.532, 3.593, 11.417], [10.931, 10.38, 11.275], [2.5, 10.207, 3.755], [4.099, 3.283, 8.613], [6.81, 3.026, 3.967], [8.533, 4.156, 7.2], [5.504, 6.167, 5.768], [10.536, 1.245, 5.142], [8.531, 7.999, 7.371], [10.504, 4.505, 3.707], [6.365, 5.757, 9.745], [7.696, 0.184, 1.831], [1.206, 11.429, 8.092], [7.344, 0.617, 6.538], [5.506, 4.048, 0.632], [8.062, 6.815, 3.19], [7.554, 8.673, 11.402], [3.167, 10.2, 11.285]]}}, "run_times": ["melt and quench on the learned potential PET-MAD-S 1.6 (with VASP's single points, to correct its pressure), 6 runs (98 to 102 atoms): 4,016 to 4,858 s each on 4 vCPUs (Intel Xeon).", "r²SCAN+rVV10 relaxation in VASP, 6 runs (98 to 102 atoms): 538 to 2,658 s each on 16 vCPUs (AMD EPYC).", "r²SCAN response to a field in VASP, 4 runs (98 to 102 atoms): 2,213 to 3,936 s each on 16 vCPUs (AMD EPYC).", "r²SCAN+rVV10 force constants in VASP, 4 runs (98 to 102 atoms): 483 to 902 s each on 16 vCPUs (AMD EPYC).", "r²SCAN+rVV10 elastic constants in VASP, 6 runs (98 to 102 atoms): 678 to 3,002 s each on 16 vCPUs (AMD EPYC).", "HSE06 levels in VASP, 4 runs (98 to 102 atoms): 234 to 333 s each on 16 vCPUs (AMD EPYC).", "r²SCAN optical spectrum in VASP, 4 runs (98 to 102 atoms): 842 to 1,500 s each on 16 vCPUs (AMD EPYC).", "r²SCAN response to a field in VASP (again, by damped steps, as the Born charges had missed their sum rule) (102 atoms): 6,031 s on 16 vCPUs (AMD EPYC)."]}